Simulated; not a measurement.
{"formula": "MgIrPdGa", "space_group": "F-43m", "property": "orbital make-up of the electronic states", "method": {"name": "r²SCAN, with Löwdin's projections of the states", "program": "our DFT code", "known_error": "In our tests on 61 crystals, our DFT code and VASP agreed within 0.05 eV on a centre and 1 point on a share nine times in ten, but another choice of orbitals often changes a share by 10 to 60% of itself, and typically moves a centre by 0.1 eV, or by 0.3 for an early metal's d and 0.7 for a metal's p."}, "notes": ["Our DFT code projects the states on free atoms' orbitals, made orthogonal by Löwdin's method, and our own script averages over energy, so counts and shares are approximate.", "A shell's centre is the mean energy of the middle 80% of its filled states, over all its element's atoms, and its marks are the means around their 10% and 90% points. Its count includes its share of the bonds, so a formally empty shell has one too.", "Energies are from the Fermi level, and states are counted down to −12 eV, or −17 for Ga 4s and Ga 4p. A shell may have gaps between its marks, so its centre is a mean and needn't be a level. Weight in a distant band can pull a mark far out, and the centre too.", "Densities of states are of both spins, and are converged to about 5%, except beside narrow peaks and in dips. Those at the Fermi level are averaged over about 0.1 eV, so beside a steep edge they take in its tail.", "The rest of the states lies in shells that aren't named, such as most elements' outer s, or in no orbital, as between the atoms. Most metals' empty p shells aren't projected on, so their neighbours' counts and shares take in part of that weight.", "These states are calculated without spin–orbit coupling, which would split Ir 5d."], "caution": "The crystal's structure or ground state is in some doubt; see the notes after the results.", "structure": {"cell": {"a": 6.131}, "sites": [["Mg", "4a", 0, 0, 0], ["Ir", "4c", 0.25, 0.25, 0.25], ["Pd", "4d", 0.75, 0.75, 0.75], ["Ga", "4b", 0.5, 0.5, 0.5]], "relaxed_in": "r²SCAN", "starting_structure": "a calculated one from the Alexandria database"}, "values": {"filled_shells": {"Ir 5d": {"electrons_per_atom": 8.4, "centre_eV": -2.79, "lower_mark_eV": -5.0, "upper_mark_eV": -1.4}, "Pd 4d": {"electrons_per_atom": 9.4, "centre_eV": -3.8, "lower_mark_eV": -5.4, "upper_mark_eV": -2.1}, "Ga 4s": {"electrons_per_atom": 1.2, "centre_eV": -7.7, "lower_mark_eV": -9.4, "upper_mark_eV": -2.8}, "Ga 4p": {"electrons_per_atom": 2.5, "centre_eV": -4.28, "lower_mark_eV": -6.7, "upper_mark_eV": -1.3}}, "states_at_the_fermi_level_per_eV_per_atom": 0.36, "mean_states_per_eV_per_atom_in_ranges_from_the_fermi_level": {"−1.5 to 0 eV": 0.3, "−0.3 to 0 eV": 0.31, "0 to 0.3 eV": 0.39, "0 to 1.5 eV": 0.36}, "shares_at_the_fermi_level_percent": {"Ir 5d": 34, "Pd 4d": 23, "Ga 4p": 20, "Ga 4s": 3, "the rest": 19}, "states_at_the_fermi_level_per_eV_per_atom_of_its_element": {"Ir 5d": 0.49, "Pd 4d": 0.33, "Ga 4s": 0.043, "Ga 4p": 0.29}}, "ground_state": {"method": "r²SCAN", "program": "our DFT code", "energy_above_hull_meV_per_atom": 28, "magnetic_order": "none"}, "notes_on_the_results": {"notes": ["Within 1.5 eV of the Fermi level the density of states, per eV and atom and averaged over about 0.1 eV, is highest (0.57) at the lower end of that range. Within 1.5 eV of the Fermi level it is lowest (0.15) at −0.50 eV.", "The remaining notes are on the crystal's structure and ground state.", "Another structure of this formula, one from Alexandria in space group Pmmm, lies 28 meV per atom below the crystal."]}, "run_times": {"this_property": ["Our DFT code, r²SCAN single point with density of states (4 atoms, 10×10×10 k-mesh, 19×19×19 k-mesh for the density of states): 18 s on 4 vCPUs (AMD EPYC)."]}}